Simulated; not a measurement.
{"material": "amorphous Si₅₈Al₂₄Sr₁₁B₇ oxide", "family": "silicate glasses and oxynitrides", "design": {"base": "Si", "second": "Sr", "second_percent": 11, "third": "B", "third_percent": 7, "fourth": "Al", "fourth_percent": 24, "nitrogen": 0}, "nominal_atomic_percent": {"Al": 8.78, "B": 2.56, "O": 63.44, "Si": 21.21, "Sr": 4.02}, "method": "One cell of this glass, which learned potentials quenched from the melt and DFT then relaxed. One cell's values scatter about the glass's. Springs kept the hot anions from pairing. So fast a quench leaves more disorder than a real glass has, and the composition may really crystallise or unmix. VASP then calculated the cells in r²SCAN+rVV10 at one k-point, without spin. A cell counts as relaxed if no force is over 0.15 eV/Å. A learned potential proposes how the ions follow a strain or a field, and directions in which it slides are pinned. That can leave one cell's modulus a fifth too high. The moduli are Voigt's averages, an upper bound. Neighbours are counted within 1.32 times the cation's usual distance to its three nearest anions, and their means are over the cations. The mean bond length averages each kind of bond's median. The formation energy is from the elements' crystals and molecules, whose runs had their own cutoff and k-meshes, with no correction. The electrons' responses are plain r²SCAN's. The spectrum is of independent electrons on a finer mesh, with the empty bands raised by HSE06's shift. Tauc's line is fitted where α is 30,000 to 200,000 per cm, and no gap is given where it ends well below the cells' lowest transitions. The index is at 633 nm, from ε∞ in a finite field, with that spectrum's dispersion.", "check_against_measurements": {"summary": "Against measurements on dense films and bulk glasses of oxides and oxynitrides, this method's mean error, and its root-mean-square error in a change, were: density 1% low and 5% (45 cases); Young's modulus 18% low and 21% (29 cases); index 1% high and 3% (34 cases); dielectric constant κ 3% low and 37% (76 cases); Tauc gap 13% low and 23% (31 cases, and 1 with no value). Over amorphous materials of all sorts, they were 1% high and 2% for 50 bond lengths, and 1% high and 13% for 53 coordination numbers. No formation energy or thermal conductivity was compared.", "properties": {"density": {"bar": "met", "least_change_taken_as_resolved": "12%"}, "Young's modulus": {"bar": "missed, with an error in a change of 21% (23% among films), against a bar of 11% and 64% for predicting no change", "least_change_taken_as_resolved": "26%"}, "refractive index": {"bar": "missed, with an error in a change of 4.1% among films, against a bar of 3.5% and 19% for predicting no change", "least_change_taken_as_resolved": "7%"}, "dielectric constant κ": {"bar": "missed, with an error in a change of 37% (45% among films), against a bar of 15% and 90% for predicting no change", "least_change_taken_as_resolved": "57%"}, "Tauc gap": {"bar": "missed, with an error in a change of 23%, against a bar of 9% and 39% for predicting no change", "least_change_taken_as_resolved": "26%"}, "mean bond length": {"bar": "missed, with an error in a change of 2.7% among films, against a bar of 2% and 22% for predicting no change", "least_change_taken_as_resolved": "4%"}, "mean coordination number": {"bar": "missed, with an error in a change of 13% (15% among films), against a bar of 10% and 69% for predicting no change", "least_change_taken_as_resolved": "17%"}}}, "atoms_in_the_cell": {"Al": 9, "B": 3, "O": 64, "Si": 21, "Sr": 4}, "density_g_per_cm3": 2.637, "youngs_modulus_gpa": 72.431, "mean_coordination": 4.27, "mean_bond_length_angstrom": 1.83, "formation_energy_ev_per_atom": -3.043, "static_dielectric_constant": 5.589, "refractive_index": 1.532, "tauc_gap_ev": 6.853, "bulk_modulus_gpa": 46.142, "shear_modulus_gpa": 29.244, "electronic_dielectric_constant": 2.319, "hse06_gap_between_levels_at_gamma_ev": 5.785, "failures": [], "structure_from_the_learned_potential": {"cubic_cell_side_angstrom": 11.239, "positions_angstrom": {"Al": [[8.133, 10.65, 5.432], [5.436, 3.655, 6.116], [0.025, 1.095, 9.991], [6.845, 10.673, 1.043], [2.427, 8.069, 9.669], [6.228, 4.691, 3.517], [9.722, 1.638, 4.213], [10.765, 7.618, 2.421], [0.766, 3.425, 0.577]], "B": [[8.109, 2.464, 5.628], [9.496, 9.284, 3.34], [7.854, 9.243, 6.979]], "O": [[4.658, 9.971, 4.077], [3.36, 9.024, 10.829], [10.287, 6.063, 9.693], [6.834, 9.864, 6.324], [10.698, 7.266, 0.77], [4.839, 4.907, 2.444], [2.102, 10.474, 4.734], [6.623, 3.04, 3.085], [0.661, 1.675, 8.424], [7.743, 7.929, 7.441], [8.025, 3.268, 0.89], [10.482, 7.282, 6.897], [3.906, 10.729, 6.578], [1.96, 4.541, 4.241], [5.773, 5.078, 5.155], [2.569, 5.982, 1.985], [0.485, 4.189, 2.12], [8.429, 1.095, 5.4], [6.951, 2.795, 6.148], [3.612, 0.277, 0.721], [2.245, 1.856, 4.05], [1.252, 0.163, 10.869], [4.829, 6.569, 0.49], [4.451, 7.611, 2.833], [6.258, 3.503, 10.226], [9.001, 7.909, 3.09], [2.171, 2.346, 0.965], [8.678, 10.184, 3.869], [2.066, 4.061, 8.37], [10.764, 4.059, 7.897], [1.482, 0.121, 2.312], [10.888, 2.43, 10.992], [3.891, 3.106, 5.544], [1.201, 3.089, 6.177], [1.39, 4.729, 10.839], [8.975, 1.677, 2.686], [6.251, 9.451, 2.078], [9.097, 9.788, 6.687], [10.776, 9.301, 2.956], [0.713, 8.122, 9.82], [6.628, 1.107, 1.442], [8.77, 3.947, 9.687], [8.687, 5.522, 7.635], [9.201, 3.168, 5.113], [6.555, 8.012, 4.265], [0.361, 6.436, 3.4], [6.626, 8.063, 10.428], [8.543, 6.627, 5.311], [7.357, 5.658, 0.01], [7.487, 5.796, 3.041], [5.678, 5.949, 9.322], [2.856, 6.424, 9.327], [2.557, 9.105, 8.22], [3.877, 4.154, 10.172], [8.394, 10.388, 0.336], [9.495, 8.552, 9.959], [7.634, 10.116, 9.108], [5.181, 9.172, 8.451], [3.786, 11.176, 9.264], [5.651, 10.399, 10.812], [11.169, 0.766, 4.441], [3.514, 8.273, 5.7], [5.107, 4.089, 7.751], [10.095, 11.072, 9.521]], "Si": [[3.82, 10.088, 8.04], [2.405, 3.137, 5.023], [3.941, 10.503, 10.75], [8.98, 10.088, 10.12], [7.67, 4.103, 10.839], [6.116, 6.583, 10.76], [1.389, 5.27, 2.861], [7.833, 7.062, 3.911], [6.287, 9.398, 9.614], [0.894, 3.117, 7.801], [5.458, 8.803, 3.287], [1.41, 0.456, 3.895], [4.166, 6.293, 1.958], [5.225, 4.368, 9.28], [3.511, 9.786, 5.25], [1.994, 0.735, 0.918], [9.679, 4.903, 8.778], [2.462, 4.911, 9.702], [10.624, 7.467, 10.436], [8.939, 6.945, 6.882], [7.623, 2.243, 2.085]], "Sr": [[10.776, 5.059, 5.442], [5.27, 7.037, 6.626], [4.593, 2.744, 1.125], [0.092, 9.437, 7.699]]}}, "structure_relaxed_by_dft": {"cubic_cell_side_angstrom": 11.214, "positions_angstrom": {"Al": [[8.108, 10.646, 5.426], [5.435, 3.644, 6.115], [0.03, 1.082, 9.953], [6.835, 10.647, 1.037], [2.419, 8.063, 9.645], [6.203, 4.674, 3.521], [9.71, 1.644, 4.216], [10.727, 7.605, 2.422], [0.753, 3.419, 0.569]], "B": [[8.12, 2.491, 5.637], [9.468, 9.277, 3.336], [7.822, 9.223, 6.959]], "O": [[4.645, 9.956, 4.057], [3.355, 9.01, 10.802], [10.257, 6.037, 9.669], [6.803, 9.863, 6.314], [10.662, 7.248, 0.772], [4.819, 4.878, 2.443], [2.095, 10.452, 4.728], [6.613, 3.023, 3.116], [0.676, 1.66, 8.391], [7.705, 7.903, 7.413], [8.007, 3.273, 0.92], [10.446, 7.24, 6.891], [3.898, 10.731, 6.557], [1.968, 4.537, 4.215], [5.759, 5.076, 5.158], [2.557, 5.977, 1.958], [0.466, 4.184, 2.112], [8.419, 1.113, 5.402], [6.972, 2.833, 6.169], [3.61, 0.284, 0.727], [2.245, 1.853, 4.026], [1.258, 0.156, 10.833], [4.829, 6.551, 0.486], [4.444, 7.583, 2.832], [6.238, 3.488, 10.233], [8.979, 7.888, 3.09], [2.159, 2.348, 0.961], [8.641, 10.17, 3.862], [2.067, 4.057, 8.346], [10.741, 4.042, 7.873], [1.474, 0.113, 2.301], [10.863, 2.415, 10.955], [3.895, 3.107, 5.52], [1.206, 3.095, 6.149], [1.365, 4.73, 10.81], [8.962, 1.661, 2.691], [6.247, 9.42, 2.066], [9.074, 9.759, 6.659], [10.753, 9.289, 2.958], [0.708, 8.1, 9.794], [6.611, 1.103, 1.447], [8.752, 3.907, 9.674], [8.645, 5.488, 7.626], [9.22, 3.184, 5.106], [6.542, 7.998, 4.269], [0.363, 6.434, 3.4], [6.615, 8.049, 10.394], [8.52, 6.586, 5.294], [7.358, 5.649, 0.003], [7.445, 5.783, 3.018], [5.668, 5.919, 9.293], [2.853, 6.42, 9.299], [2.541, 9.11, 8.206], [3.856, 4.146, 10.17], [8.378, 10.366, 0.321], [9.458, 8.516, 9.919], [7.623, 10.093, 9.063], [5.164, 9.159, 8.427], [3.787, 11.177, 9.241], [5.647, 10.386, 10.784], [11.148, 0.765, 4.445], [3.51, 8.264, 5.699], [5.078, 4.019, 7.755], [10.088, 11.032, 9.477]], "Si": [[3.811, 10.085, 8.017], [2.409, 3.134, 4.998], [3.94, 10.49, 10.724], [8.964, 10.06, 10.079], [7.66, 4.086, 10.83], [6.112, 6.568, 10.726], [1.38, 5.267, 2.842], [7.807, 7.037, 3.902], [6.277, 9.385, 9.584], [0.9, 3.108, 7.773], [5.449, 8.781, 3.281], [1.408, 0.453, 3.884], [4.158, 6.27, 1.948], [5.206, 4.338, 9.273], [3.51, 9.776, 5.238], [1.99, 0.735, 0.912], [9.651, 4.871, 8.76], [2.451, 4.909, 9.682], [10.594, 7.442, 10.408], [8.897, 6.906, 6.868], [7.606, 2.233, 2.102]], "Sr": [[10.791, 5.079, 5.44], [5.24, 7.006, 6.635], [4.587, 2.73, 1.117], [0.092, 9.402, 7.645]]}}, "run_times": ["melt and quench on the learned potential PET-MAD-S 1.6 (with VASP's single points, to correct its pressure), 6 runs (96 to 101 atoms): 4,794 to 9,386 s each on 4 vCPUs (AMD EPYC).", "r²SCAN+rVV10 relaxation in VASP, 6 runs (96 to 101 atoms): 223 to 1,555 s each on 16 vCPUs (AMD EPYC, Intel Xeon).", "r²SCAN response to a field in VASP, 4 runs (96 to 101 atoms): 1,153 to 2,056 s each on 16 vCPUs (AMD EPYC).", "r²SCAN+rVV10 force constants in VASP, 4 runs (96 to 101 atoms): 466 to 943 s each on 16 vCPUs (AMD EPYC, Intel Xeon).", "r²SCAN+rVV10 elastic constants in VASP, 6 runs (96 to 101 atoms): 745 to 1,012 s each on 16 vCPUs (AMD EPYC, Intel Xeon).", "HSE06 levels in VASP, 4 runs (96 to 101 atoms): 112 to 169 s each on 16 vCPUs (AMD EPYC, Intel Xeon).", "r²SCAN optical spectrum in VASP, 4 runs (96 to 101 atoms): 430 to 806 s each on 16 vCPUs (AMD EPYC, Intel Xeon)."]}